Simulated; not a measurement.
{"formula": "LiCrV(PO4)2F2", "space_group": "P1", "property": "orbital make-up of the electronic states", "method": {"name": "r²SCAN+U (U = 1 eV on Cr and 1 eV on V), with Löwdin's projections of the states", "program": "our DFT code", "known_error": "In our tests on eleven compounds of Cr to Ni, VASP's U, which acts on other orbitals than our DFT code's, gave the d states 1 to 9 points more of the valence edge, in one made the lowest empty state another band's, and moved the d states' centre up by up to 0.4 eV and the anion's p down by up to 0.6 in the five where those were compared, while another choice of orbitals often changes a share by 10 to 60% of itself."}, "notes": ["Our DFT code projects the states on free atoms' orbitals, made orthogonal by Löwdin's method, and our own script averages over energy, so counts and shares are approximate.", "A shell's centre is the mean energy of the middle 80% of its filled states, over all its element's atoms, and its marks are the means around their 10% and 90% points. Its count includes its share of the bonds, so a formally empty shell has one too.", "What a shell has below the lowest energy that is counted, as in the 2s bands of N, O and F, is left out, so its count can be short.", "Energies are from the valence-band top, and states are counted down to −12 eV. A shell may have gaps between its marks, so its centre is a mean and needn't be a level. Weight in a distant band can pull a mark far out, and the centre too.", "The U lowers the filled states of the shell that it acts on and raises the empty ones, so these figures depend on its size.", "The shares of the highest filled and the lowest empty state are means over any states that are degenerate with them. Those within 0.3 eV can differ, since a flatter band nearby can outweigh that state.", "The rest of the states lies in shells that aren't named, such as most elements' outer s, or in no orbital, as between the atoms. Most metals' empty p shells aren't projected on, so their neighbours' counts and shares take in part of that weight.", "The remaining notes are on the crystal's structure and ground state.", "In our tests on oxides, the gap in r²SCAN with a U missed measured ones by 0.5 eV on average, and was about as often too wide as too narrow.", "r²SCAN+U can choose the wrong magnetic order, or give one to a crystal that really has none."], "caution": "The crystal's structure or ground state is in some doubt; see the notes after the results.", "values": {"filled_shells": {"Cr 3d": {"electrons_per_atom": 4.0, "centre_eV": -2.5, "lower_mark_eV": -6.2, "upper_mark_eV": -0.4}, "V 3d": {"electrons_per_atom": 2.9, "centre_eV": -3.87, "lower_mark_eV": -7.6, "upper_mark_eV": -0.5}, "P 3p": {"electrons_per_atom": 1.0, "centre_eV": -5.95, "lower_mark_eV": -7.2, "upper_mark_eV": -3.0}, "O 2p": {"electrons_per_atom": 5.0, "centre_eV": -3.74, "lower_mark_eV": -7.3, "upper_mark_eV": -1.4}, "F 2p": {"electrons_per_atom": 5.6, "centre_eV": -5.13, "lower_mark_eV": -6.7, "upper_mark_eV": -3.1}}, "shares_within_0.3_eV_of_the_valence_band_top_percent": {"O 2p": 46, "Cr 3d": 45, "V 3d": 4, "F 2p": 1, "P 3p": 1, "the rest": 3}, "shares_within_0.3_eV_of_the_conduction_band_bottom_percent": {"V 3d": 74, "O 2p": 18, "F 2p": 3, "Cr 3d": 1, "P 3p": 1, "the rest": 3}, "shares_of_the_highest_filled_state_percent": {"O 2p": 51, "Cr 3d": 45, "F 2p": 1, "the rest": 3}, "shares_of_the_lowest_empty_state_percent": {"V 3d": 78, "O 2p": 14, "P 3p": 2, "Cr 3d": 2, "F 2p": 1, "the rest": 3}, "other_spins_edge_below_the_valence_band_top_eV": 1.05, "other_spins_edge_above_the_conduction_band_bottom_eV": 0.87, "top_and_bottom_have_opposite_spins": false}, "structure": {"cell": {"a": 5.075, "b": 5.255, "c": 7.207, "alpha": 109.87, "beta": 106.32, "gamma": 97.27}, "sites": [["Li", "1a", 0, 0, 0], ["Cr", "1a", 0.5714, 0.9316, 0.3222], ["V", "1a", 0.0648, 0.4271, 0.8131], ["P", "1a", 0.4994, 0.5536, 0.575], ["P", "1a", 0.63, 0.3127, 0.0639], ["O", "1a", 0.3073, 0.2223, 0.9442], ["O", "1a", 0.328, 0.5567, 0.7274], ["O", "1a", 0.419, 0.259, 0.41], ["O", "1a", 0.4214, 0.7675, 0.4876], ["O", "1a", 0.7226, 0.0983, 0.1525], ["O", "1a", 0.724, 0.6106, 0.2233], ["O", "1a", 0.7922, 0.2859, 0.905], ["O", "1a", 0.8138, 0.6456, 0.7213], ["F", "1a", 0.2119, 0.7552, 0.081], ["F", "1a", 0.9208, 0.109, 0.5567]], "relaxed_in": "r²SCAN+U (U = 1 eV on Cr and 1 eV on V)", "starting_structure": "a calculated one from the Materials Project"}, "ground_state": {"method": "r²SCAN+U", "program": "our DFT code", "energy_above_hull_meV_per_atom": 5, "magnetic_order": "ferromagnetic"}, "notes_on_the_results": {"notes": ["The remaining notes are on the crystal's structure and ground state.", "The electrons with a U may settle in several states, and this is the lowest that a search found in this cell."]}, "run_times": {"this_property": ["Our DFT code, r²SCAN+U single point with density of states (15 atoms, 144 k-points, 1,296-point k-mesh for the density of states, spin-polarised): 4.0 min on 16 vCPUs (Intel Xeon)."]}}